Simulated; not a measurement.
{"step": "AlH2* + CuCl* → AlH2Cl* + Cu*", "face": "θ-CuAl₂(101)", "about": "Part of a network of reactions for the thermal atomic layer deposition of CuAl2 on itself. The slab was cut from the crystal at rev-vdW-DF2's lattice (a = 6.044, c = 4.870 Å), and is 6.3 Å thick, with its lowest 42% of atoms held and Al and Cu outermost. In rev-vdW-DF2 its surface energy is 20% above that of the lowest face that was tried, (001), at chemical potentials midway between those of the film's equilibria with its two neighbouring solids. In rev-vdW-DF2's tests of this slab with Cl, CO and an adatom, a finer k-mesh than the energies' moved an energy of adsorption by up to 0.03 eV (2.5%), a wider cell (where the site was the same) by 0.01 eV (1.1%), and more held layers by 0.11 eV (10.4%), where the percentages are of those energies' mean size. By rev-vdW-DF2's static energies this ending would take up more Al even at the film's Al-poor limit, so a lone fragment here binds to a face that would probably be partly covered. The film is taken to be this form of the crystal, though it may grow in another, or be amorphous.", "method": "Plane-wave PAW DFT in our DFT code. rev-vdW-DF2 made the structures and vibrations, from starts that learned potentials proposed, and r²SCAN+rVV10, optB88-vdW and RPBE are single points on those structures. optB88-vdW is close kin to rev-vdW-DF2, so their agreement shows little, and RPBE has no dispersion, so it binds large fragments too weakly. A star marks what is adsorbed. Each fragment is alone in its cell on a clean face, where a film that grows is crowded and rough. Energies are electronic, with no zero-point energy unless they say so. The slab is Al48Cu24, with its lowest 30 atoms held, in a cell of 1.41 nm² by 22.5 Å, with a dipole correction. Its k-mesh is 2×2 shifted for structures and 3×3 shifted for energies, which are extrapolated from a Gaussian smearing of 0.2 eV. Each energy had a search for lower electronic states. rev-vdW-DF2's also tested for a magnet, and the other methods have spin only where it found one. Wavenumbers are with the slab held still, so by the reduced mass the stretch of a bond to one of its atoms is too low, by up to about half where that atom is much the lighter. Reactants and products are each at their lowest found, and apart, from runs that aren't among those timed here. For a metal complex that any cycle doses, a whole silane, H2, O2, O3 and N2O, that is only among the forms in which it lands from the gas. Atoms count as bonded within 1.22 times the sum of their covalent radii plus 0.1 Å, and hollows of different stacking aren't told apart.", "search": "The learned potential PET-MAD began 18 scans and 40 guesses with the bonds half made, and refined the lowest, which it also tried at 24 other places. Another learned potential climbed from 32 copies of the lowest tops. DFT tried 3 of the lowest paths, and a lower one may exist. Moves between sites and conformers are taken to be faster than the step. One calculator jumped between all these structures, which is the likely cause of any warning on its trajectory's energy.", "known_errors": ["Against 15 barriers of small molecules on Ru, Rh, Ir and NiAl, derived from measurements (three are those of functionals that match molecular beams, one of them RPBE), the mean absolute error was 0.41 eV (46% of the mean size) in rev-vdW-DF2, 0.50 (55%) in r²SCAN+rVV10, 0.35 (39%) in optB88-vdW and 0.16 (18%) in RPBE. On average rev-vdW-DF2 put the 7 from the gas 0.56 eV (77%) too low, the 5 splittings on the surface 0.29 eV (31%) too low and the 3 recombinations 0.28 eV (22%) too high. In rev-vdW-DF2, 29 differences between them of over 0.2 eV (0.87 on average) were 58% off, and 86% had the right sign. So rev-vdW-DF2 missed our pass mark (0.2 eV and 25%, with differences under 50% off and 85% right in sign). RPBE met it. Trends between faces are barely tested. No measured case had a halogen, a precursor or a large ligand, or was on Mo or a silicide.", "In all 26 whole reactions that were checked against tabulated enthalpies (of metal halides, carbonyls and RuO₄), all four methods put the way from the gaseous precursor to the film too far uphill, by a mean 1.6 to 1.9 eV a molecule (47% to 57% of the mean size). Their spread doesn't show this error, and how it's shared among the steps is unknown.", "A random 162 steps were searched again on PET-MAD alone, about three times as hard and from another seed. In rev-vdW-DF2 its top was over 0.1 eV lower (about 14% of a typical barrier) in 24, and that much higher in 11. Only 10 of the lower ones were converged saddles that lead to the products, and those were at most 0.5 eV lower.", "As a test of the program alone, VASP made r²SCAN+rVV10 single points on the same structures for 1099 steps of smaller fragments without spin. Its barriers differed from our DFT code's by a mean 0.004 eV (0.6% of their mean size), and by at most 0.03."], "outcome": "The top is a saddle that was converged on DFT's forces, with a negative curvature along its mode. DFT relaxations from its two sides gave the structures before and after it. Those could stop at 0.05 eV/Å, so either may be a shelf and no true minimum.", "top_above_the_reactants_eV": {"rev-vdW-DF2": 0.23, "r²SCAN+rVV10": 0.22, "optB88-vdW": 0.21, "RPBE": 0.3, "range": "0.09 eV, 38% of their mean size (0.02 eV without RPBE)"}, "reaction_energy_eV": {"rev-vdW-DF2": -0.25, "r²SCAN+rVV10": -0.21, "optB88-vdW": -0.28, "RPBE": -0.38, "range": "0.17 eV, 61% of their mean size (0.07 eV without RPBE)", "signs": "agree"}, "rates": {"about": "By transition-state theory, at kT/h over the highest in free energy of the top and the two sides, with no tunnelling, diffusion or count of equivalent paths. Where two fragments meet, a constant is per site, and is to be multiplied by both coverages. The adsorbate's atoms vibrate harmonically on a rigid slab, with imaginary modes and those under 50 cm⁻¹ raised to that, which understates the entropy of what is loosely bound.", "°C": [200, 300, 400], "forward": {"rev-vdW-DF2_zero_point_change_to_the_top_eV": 0.0, "rev-vdW-DF2_prefactor_over_the_top_at_300_°C_per_s": "2.6e+12", "log10_rate_constant_per_s": {"rev-vdW-DF2": [9.9, 10.3, 10.7], "r²SCAN+rVV10": [10.0, 10.5, 10.8], "optB88-vdW": [10.2, 10.6, 10.8], "RPBE": [9.2, 9.8, 10.2], "range": [1.0, 0.8, 0.6], "range_without_RPBE": [0.3, 0.3, 0.1]}}, "backward": {"rev-vdW-DF2_zero_point_change_to_the_top_eV": -0.04, "rev-vdW-DF2_prefactor_over_the_top_at_300_°C_per_s": "5.0e+12", "log10_rate_constant_per_s": {"rev-vdW-DF2": [7.9, 8.8, 9.4], "r²SCAN+rVV10": [8.5, 9.3, 9.8], "optB88-vdW": [7.9, 8.8, 9.4], "RPBE": [5.9, 7.1, 8.0], "range": [2.6, 2.2, 1.8], "range_without_RPBE": [0.6, 0.5, 0.4]}}}, "in_rev-vdW-DF2": {"apart": {"AlH2*": "Al to 2 Al and 1 Cu; H to 1 Al", "CuCl*": "Cu to 5 Al and 1 Cu; Cl to 1 Al", "AlH2Cl*": "Al to 2 Al and 1 Cu; H to 1 Al (×2)", "Cu*": "Cu to 5 Al and 1 Cu"}, "along_the_path": {"before": {"eV_against_the_top_on_the_structures_mesh": -0.06, "parting_Cu4–Cl5_Å": 2.36, "forming_Al1–Cl5_Å": 3.76, "bonded": "Al to 2 Al and 1 Cu; H to 1 Al; Cu to 5 Al and 1 Cu; Cl to 1 Al"}, "top": {"eV_against_the_top_on_the_structures_mesh": 0.0, "parting_Cu4–Cl5_Å": 2.52, "forming_Al1–Cl5_Å": 2.94, "bonded": "Al to 2 Al and 1 Cu; H to 1 Al; Cu to 5 Al and 1 Cu; Cl to 1 Al"}, "after": {"eV_against_the_top_on_the_structures_mesh": -0.31, "parting_Cu4–Cl5_Å": 3.87, "forming_Al1–Cl5_Å": 2.31, "bonded": "Al to 2 Al and 1 Cu; H to 1 Al; Cu to 5 Al and 1 Cu; Cl to 1 Al"}}, "at_the_top": {"bonds_to_the_slab_Å": {"Al1–Cu(s)": [2.31], "Al1–Al(s)": [2.82, 3.04], "H2–Al(s)": [1.84], "Cu4–Al(s)": [2.42, 2.52, 2.62, 2.63, 2.78], "Cu4–Cu(s)": [2.49], "Cl5–Al(s)": [2.31]}, "own_bonds_Å": {"Al1–H2": 1.73, "Al1–H3": 1.58, "Cu4–Cl5": 2.52}, "bader_charge_e": -1.12, "bader_charges_e": {"Al1": 1.9, "H2": -0.83, "H3": -0.67, "Cu4": -0.74, "Cl5": -0.77}, "work_function_eV": {"clean": 4.6, "with_it": 4.65}, "d_band_centre_of_the_bonded_atoms_when_clean_eV": -3.3, "largest_move_of_a_slab_atom_Å": 0.32, "wavenumbers_cm-1": "73i 70 80 97 116 147 157 232 280 375 405 491 1080 1303 1883", "structure_Å": "Al1 0.00 0.00 1.75; H2 -0.78 -1.52 1.44; H3 -0.12 0.33 3.30; Cu4 4.13 0.47 0.40; Cl5 2.79 -0.89 2.04; Al(s) -0.65 -1.72 -0.39; Cu(s) 0.45 0.68 -0.41; Al(s) 2.09 -1.10 -0.16; Al(s) 4.47 0.71 -1.99; Al(s) 5.48 -1.70 -0.69; Al(s) 2.46 2.19 -0.65; Cu(s) 6.53 0.60 -0.26; Al(s) 5.17 2.73 0.03"}}, "run_times": ["a search for a fragment's poses with the learned potential PET-MAD (75 atoms): 152 s on 16 vCPUs (Intel Xeon).", "a search for a step's saddles with the learned potential PET-MAD (77 atoms): 1,555 s on 16 vCPUs (Intel Xeon).", "rev-vdW-DF2 search for a saddle and its ends in our DFT code, with the learned potential PET-MAD choosing the steps (77 atoms): 748 s on 16 vCPUs (Intel Xeon).", "rev-vdW-DF2 relaxation of a slab in our DFT code (72 atoms): 53 s on 16 vCPUs (Intel Xeon).", "rev-vdW-DF2 single point on a slab in our DFT code, with a search for lower electronic states, 3 runs (72 to 77 atoms): 18 to 313 s each on 16 vCPUs (AMD EPYC, Intel Xeon).", "r²SCAN+rVV10 single point on a slab in our DFT code, with a search for lower electronic states, 2 runs (72 to 77 atoms): 152 to 895 s each on 16 vCPUs (Intel Xeon).", "optB88-vdW single point on a slab in our DFT code, with a search for lower electronic states, 2 runs (72 to 77 atoms): 28 to 124 s each on 16 vCPUs (AMD EPYC, Intel Xeon).", "RPBE single point on a slab in our DFT code, with a search for lower electronic states, 2 runs (72 to 77 atoms): 21 to 133 s each on 16 vCPUs (AMD EPYC, Intel Xeon).", "searches for saddles and their ends with a learned potential, and not DFT (77 atoms): 15 s on one shared H100.", "rev-vdW-DF2 force constants of an adsorbate by finite differences in our DFT code (77 atoms): 551 s on 16 vCPUs (Intel Xeon)."]}